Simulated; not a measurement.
{"formula": "SrLaSn6", "space_group": "R-3m", "property": "relaxed structure and formation energy", "method": {"name": "r²SCAN", "program": "dft", "known_error": "On alloys and other crystals with few anions or none in our tests, it missed measured formation enthalpies by 0.05 eV per atom and volumes by 1.5% on average. Its competing phases and elements may have used any of our builds. Put on one zero, their energies agreed within 0.13 meV per atom in nine of ten, but about one magnetic run in fifty ended in another state."}, "notes": ["The values with spin–orbit coupling rest on a further run, with no atom moved. All the others leave it out.", "The hull is built from a list of measured and predicted phases of these elements, in the same method. Most of those were relaxed by a learned potential and then loosely by DFT, which in a few left the potential's cell as it was.", "The states at the Fermi level are averaged over about 0.1 eV.", "A label such as Sn1 counts that element's sites, in the structure's order.", "r²SCAN puts grey tin, the reference for Sn, about 0.1 eV per atom too far below white tin, the metal (against the real difference in Mehl et al., arXiv:2010.07168). So a metal's formation energy can be about 0.1 eV too high for each Sn atom, as our fit to measured intermetallics also finds, with a wide scatter. That changes its energy above the hull only where elemental Sn is a competing phase."], "structure": {"cell": {"a": 6.902, "c": 33.135}, "sites": [["Sr", "6c", 0, 0, 0.2091], ["La", "6c", 0, 0, 0.372], ["Sn", "18h", 0.1474, 0.8526, 0.9581], ["Sn", "18h", 0.1595, 0.8405, 0.5416]], "relaxed_in": "r²SCAN", "before_relaxation": {"source": "a calculated one, made by putting other elements into a structure from the Materials Project or the Crystallography Open Database and relaxing it with the learned potential PET-OMat", "space_group": "R-3m", "cell": {"a": 6.928, "c": 32.998}, "sites": [["Sr", "6c", 0, 0, 0.2095], ["La", "6c", 0, 0, 0.3722], ["Sn", "18h", 0.1513, 0.8487, 0.9578], ["Sn", "18h", 0.1629, 0.8371, 0.5416]]}}, "values": {"formation_energy_eV_per_atom": -0.46, "energy_above_hull_meV_per_atom": 47, "cohesive_energy_eV_per_atom": 3.62, "band_gap_eV": 0.0, "states_at_fermi_level_per_eV_per_atom": 0.52, "unenhanced_sommerfeld_coefficient_mJ_per_K2_per_mol_of_atoms": 1.24, "density_g_per_cm3": 6.84, "volume_Å3_per_atom": 28.48, "magnetic_order": "none", "formation_energy_with_spin_orbit_eV_per_atom": -0.46, "band_gap_with_spin_orbit_eV": 0.0, "states_at_fermi_level_with_spin_orbit_per_eV_per_atom": 0.52, "dimensions_of_bonding": 3, "is_polar": false, "nearest_neighbours_Å": {"Sn–Sn": 3.05, "La–Sn": 3.44, "Sr–Sn": 3.45}, "neighbours": {"Sr": "12 Sn (6 at 3.45, 3 at 3.47 and 3 at 3.52 Å) [cuboctahedron]", "La": "12 Sn (3 at 3.44, 6 at 3.46 and 3 at 3.47 Å) [anticuboctahedron]", "Sn1": "6 Sn (2 at 3.05, 2 at 3.29 and 2 at 3.37 Å), 3 La (2 at 3.46 and 1 at 3.47 Å) and 1 Sr at 3.52 Å", "Sn2": "8 Sn at 3.30 to 3.60 Å, 1 La at 3.44 Å and 3 Sr (2 at 3.45 and 1 at 3.47 Å)"}, "lowest_mixture_of_other_formulas": [{"formula": "La2Sn5", "space_group": "Cmmm", "share_of_atoms": 0.438, "formation_energy_eV_per_atom": -0.641, "structure_is_from": "the Materials Project"}, {"formula": "SrSn2", "space_group": "P6_3mc", "share_of_atoms": 0.375, "formation_energy_eV_per_atom": -0.604, "structure_is_by_analogy": true}, {"formula": "Sn", "share_of_atoms": 0.188}], "energy_above_that_mixture_meV_per_atom": 47}, "notes_on_the_results": {"notes": ["DFT reaches this structure both by itself and after a learned potential has taken the relaxation's first steps. No distortion of lower symmetry was looked for, except any that an order of spins or orbitals brings, so the crystal may be unstable against one.", "The formation energy is relative to fcc Sr (ferromagnetic in r²SCAN, unlike the real metal; the moments lower that metal by about 8 meV per Sr atom), double hcp La and grey Sn.", "Another structure of this formula, one from Alexandria in space group P4/mmm, lies 8 meV per atom below the crystal. That structure has a formation energy of −0.467 eV per atom and 27.8 Å³ per atom, and is listed with 8 atoms in its primitive cell. On its own mesh of k-points, that structure's gap is zero in r²SCAN.", "No moments survive from a start with parallel spins."]}, "run_times": {"relaxation_and_ground_state": ["The learned potential PET-MAD, first guess at the structure, which DFT may not use (16 atoms): 11 s on 4 vCPUs (AMD EPYC).", "r²SCAN single point, 3 runs (16 atoms): from 21 s (25 k-points, spin-polarised) to 23 s (108 k-points, light settings) on 4 vCPUs (Intel Xeon), summing to 67 s.", "r²SCAN single point, 2 runs (16 atoms): 12 s (196 k-points) and 12 s (108 k-points, spin-polarised, light settings) on 16 vCPUs (Intel Xeon).", "r²SCAN relaxation, 2 runs (16 atoms, 108 k-points): 22 s (9 steps) and 23 s (8 steps) on 16 vCPUs (Intel Xeon).", "r²SCAN relaxation (16 atoms, 32 k-points, 4 steps): 20 s on 4 vCPUs (Intel Xeon).", "r²SCAN single point with band energies (16 atoms, 108 k-points, bands at 68 k-points): 24 s on 16 vCPUs (Intel Xeon).", "r²SCAN single point with density of states (16 atoms, 49 k-points, 392-point k-mesh for the density of states): 6 s on 16 vCPUs (AMD EPYC).", "r²SCAN+SOC single point with density of states (16 atoms, 49 k-points, 392-point k-mesh for the density of states): 37 s on 16 vCPUs (Intel Xeon).", "Together these used 43 vCPU-minutes."]}}